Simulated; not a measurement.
{"formula": "V2AlC", "space_group": "P6_3/mmc", "property": "the elastic constants, and the bulk, shear and Young's moduli, in a hybrid", "method": {"name": "small strains in a hybrid, starting from the crystal as relaxed in r²SCANh", "program": "dft", "run_in": "r²SCANh", "as_run": ["The DFT code strained the relaxed crystal in r²SCANh. Its stresses are corrected for a coarse k-mesh by runs of r²SCAN. r²SCAN has next to no gap there, so that correction is rough. With unscreened exchange a metal's shear constants may be further off."], "in_general": "The crystal is strained slightly along each independent direction, in the hybrid that relaxed it and its own magnetic order. Each cell's atoms are relaxed on a coarse k-mesh, and r²SCAN's change of stress on a fine one corrects for that, except in a magnetic or correlated insulator, or where a strain nearly closes r²SCAN's gap. The moduli are Hill's means at 0 K. The DFT code relaxes the crystal and each strained cell's atoms, and gives the stresses. Our own scripts combine them and fit the constants.", "caveats": ["Those differ slightly, which adds to the error of any difference between the runs, and can by itself fail a check."]}, "caution": "Some of these results are doubtful; see the notes after them.", "structure": {"cell": {"a": 2.877, "c": 13.06}, "sites": [["V", "4f", "1/3", "2/3", 0.5851], ["Al", "2c", "1/3", "2/3", 0.25], ["C", "2a", 0, 0, 0]], "relaxed_in": "r²SCANh", "starting_structure": "a calculated one from the Materials Project"}, "values": {"bulk_modulus_in_GPa": 195, "shear_modulus_in_GPa": 140, "Young's_modulus_in_GPa": 339}, "notes_on_the_results": {"notes": ["The DFT code strained the relaxed crystal in r²SCANh. Its stresses are corrected for a coarse k-mesh by runs of r²SCAN. r²SCAN has next to no gap there, so that correction is rough. With unscreened exchange a metal's shear constants may be further off.", "Elastic constants in GPa (atoms relaxed under strains of about 2%, x along a and y in the plane of a and b): C₁₁ = 366, C₁₂ = 97.1, C₁₃ = 120, C₃₃ = 353, C₄₄ = 161.", "A polycrystal, by Hill's mean: bulk modulus 195 GPa, shear modulus 140 GPa, Young's modulus 339 GPa, Poisson's ratio 0.21.", "With 300 k-points on the coarse mesh in place of 162, the bulk and shear moduli are 195 and 140 GPa, and single strains' stiffnesses move by up to 2%.", "Held at the hybrid's lattice and not its own, and with its atoms relaxed, r²SCAN gives a bulk modulus of 195 GPa and a shear modulus of 142 GPa."], "on_the_method": {"caveats": ["With 300 k-points on the coarse mesh in place of 162, the bulk and shear moduli are 195 and 140 GPa, and single strains' stiffnesses move by up to 2%."]}}, "run_times": {"this_calculation": ["r²SCAN relaxation in a fixed cell for the elastic constants, 5 runs (8 atoms, 3,174 k-points): from 16 s (3 steps) to 1.7 min (4 steps) on 16 vCPUs, summing to 3.4 min.", "r²SCANh relaxation in a fixed cell for the elastic constants, 4 runs (8 atoms, 162 k-points): from 83 s to 2.7 min (both of those: 4 steps) on 16 vCPUs, summing to 8.4 min.", "r²SCAN single point for the elastic constants, 8 runs (8 atoms): from 5 s (162 k-points) to 8 s (300 k-points) on 4 vCPUs (Intel Xeon), summing to 50 s.", "r²SCAN single point for the elastic constants, 2 runs (8 atoms, 3,174 k-points): 16 to 17 s each on 4 vCPUs (Intel Xeon).", "r²SCAN single point for the elastic constants, 2 runs (8 atoms, 3,174 k-points): 11 to 20 s each on 16 vCPUs.", "r²SCANh single point for the elastic constants, 4 runs (8 atoms, 300 k-points): 19 s to 2.1 min each on 16 vCPUs, summing to 4.1 min.", "Together these used 4.5 vCPU-hours."]}}